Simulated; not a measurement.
{"formula": "ScIn2NpO8", "space_group": "Cmmm", "property": "effective masses", "method": {"name": "r²SCAN without spin–orbit coupling or phonons, as the bare bands' conductivity masses, averaged over each edge's carriers at 300 K", "program": "The DFT code and BoltzTraP2 26.3.1"}, "notes": ["A carrier's mass is the harmonic mean over directions.", "The distance to the next band is the least at one k-point, among the states within 0.1 eV of the edge.", "A density-of-states mass gives the effective density of states at 300 K, and can lie under the conductivity mass where a band isn't parabolic.", "Values are capped at 50 mₑ. A heavier mass is only rough, and the interpolation's noise can make it far too light.", "In reality an actinide's 5f bands are much changed by spin–orbit coupling and by correlation, which are left out, so the figures for any edge that is made of them are only a rough guide.", "Coordinates of k are in the reciprocal axes of the conventional cell.", "The remaining notes are on the crystal's structure and ground state.", "Where empty 5f levels set the gap, that in r²SCAN can be far narrower than a hybrid functional's, and we haven't tested it against measurement.", "With spin–orbit coupling a gap in r²SCAN is usually too narrow, so it needn't be nearer the real one than the gap without."], "caution": "Some of these results are doubtful; see the notes after them.", "structure": {"cell": {"a": 6.836, "b": 7.04, "c": 6.559}, "sites": [["Sc", "2a", 0, 0, 0], ["In", "4l", 0, 0.5, 0.2394], ["Np", "2d", 0, 0, 0.5], ["O", "4g", 0.2968, 0, 0], ["O", "4h", 0.3004, 0, 0.5], ["O", "8n", 0, 0.1821, 0.2669]], "relaxed_in": "r²SCAN", "starting_structure": "a calculated one from the Alexandria database"}, "values": {"electron_mass_mₑ": "over 50", "electron_masses_by_direction_mₑ": {"along b": 26, "along a": "over 50", "along c": "over 50"}, "electron_density_of_states_mass_mₑ": 27, "effective_density_of_conduction_states_at_300_K_per_cm3": 3.6e+21, "conduction_bottom_at": "zone-boundary point k = (0, 1, 0)", "distance_to_the_next_conduction_band_eV": 0.46, "hole_mass_mₑ": 1.1, "hole_masses_by_direction_mₑ": {"along a": 0.38, "along c": 8.3, "along b": 19}, "hole_density_of_states_mass_mₑ": 4.2, "effective_density_of_valence_states_at_300_K_per_cm3": 2.2e+20, "valence_top_at": "Γ", "distance_to_the_next_valence_band_eV": 0.2}, "ground_state": {"method": "r²SCAN", "program": "dft", "energy_above_hull_meV_per_atom": 70, "magnetic_order": "none"}, "notes_on_the_results": {"notes": ["Electrons, whose edge lies at the zone-boundary point k = (0, 1, 0): 26.4 mₑ along b, 53 along a and 1100 along c, with a harmonic mean of 52. Their density-of-states mass, with all bands and valleys, is 27.3 mₑ. At the edge's own wavevector, the next band lies 0.94 eV higher. Among the states within 0.1 eV of the edge, that vertical distance falls to about 0.46 eV.", "HSE06 puts the conduction bottom at zone-boundary point k = (0, 1, 0.5), so the electrons' masses may differ from these.", "The gap of these bands, 0.67 eV, is well under HSE06's with spin–orbit coupling, 2.00, so their edges may be other states than the real ones, or have other shapes."], "on_the_method": {"known_error": "We have no test on bands as narrow as its electrons', whose masses depend strongly on the functional, and whose real carriers often hop as small polarons."}}, "run_times": {"this_property": ["r²SCAN single point with band energies, 2 runs (12 atoms, 150 k-points): 23 s (bands at 2 k-points) and 36 s (bands at 75 k-points) on 4 vCPUs (Intel Xeon).", "r²SCAN single point with band energies, 4 runs (12 atoms, 150 k-points): from 16 s (bands at 288 k-points) to 20 s (bands at 253 k-points) on 16 vCPUs (Intel Xeon), summing to 73 s.", "BoltzTraP2, band interpolation and Boltzmann transport (12 atoms, 5 bands, 576 irreducible k-points): 7 s on 4 vCPUs (AMD EPYC).", "Together these used 24 vCPU-minutes."]}}